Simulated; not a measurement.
{"formula": "Rh3Sn2Sb2", "space_group": "P2_1/c", "property": "relaxed structure and formation energy", "method": {"name": "r²SCAN", "program": "dft", "known_error": "On compounds other than oxides and halides in our tests, it missed measured formation enthalpies by 0.06 eV per atom and volumes by 1.6% on average. Its competing phases and elements may have used any of our builds. Put on one zero, their energies agreed within 0.13 meV per atom in nine of ten, but about one magnetic run in fifty ended in another state."}, "notes": ["A learned potential took the relaxation's first steps, and DFT finished it. No distortion of lower symmetry was looked for, except any that an order of spins or orbitals brings, so the crystal may be unstable against one.", "The values with spin–orbit coupling rest on a further run, with no atom moved. All the others leave it out.", "The hull is built from a list of measured and predicted phases of these elements, in the same method. Most of those were relaxed by a learned potential and then loosely by DFT, which in a few left the potential's cell as it was.", "In our tests the cohesive energies of 22 transition metals missed by 0.4 eV per atom on average, and a compound carries its elements' errors in proportion.", "The states at the Fermi level are averaged over about 0.1 eV.", "A label such as Rh1 counts that element's sites, in the structure's order.", "The formation energy is relative to fcc Rh, grey Sn and rhombohedral Sb.", "Our list of phases has no other structure of this formula, so none was compared.", "r²SCAN puts grey tin, the reference for Sn, about 0.1 eV per atom too far below white tin, the metal (against the real difference in Mehl et al., arXiv:2010.07168). So a metal's formation energy can be about 0.1 eV too high for each Sn atom, as our fit to measured intermetallics also finds, with a wide scatter. That changes its energy above the hull only where elemental Sn is a competing phase."], "structure": {"cell": {"a": 6.87, "b": 6.867, "c": 6.779, "beta": 113.61}, "sites": [["Rh", "2a", 0, 0, 0], ["Rh", "4e", 0.283, 0.0023, 0.787], ["Sn", "4e", 0.1232, 0.1567, 0.3908], ["Sb", "4e", 0.3674, 0.6709, 0.6611]], "relaxed_in": "r²SCAN", "before_relaxation": {"source": "a calculated one from the Alexandria database", "space_group": "P2_1/c", "cell": {"a": 6.915, "b": 6.926, "c": 6.831, "beta": 113.96}, "sites": [["Rh", "2a", 0, 0, 0], ["Rh", "4e", 0.2837, 0.0024, 0.7891], ["Sn", "4e", 0.1248, 0.157, 0.3915], ["Sb", "4e", 0.3681, 0.6723, 0.6627]]}}, "values": {"formation_energy_eV_per_atom": -0.434, "energy_above_hull_meV_per_atom": 80, "cohesive_energy_eV_per_atom": 4.42, "band_gap_eV": 0.0, "states_at_fermi_level_per_eV_per_atom": 0.44, "unenhanced_sommerfeld_coefficient_mJ_per_K2_per_mol_of_atoms": 1.05, "density_g_per_cm3": 8.95, "volume_Å3_per_atom": 20.93, "magnetic_order": "none", "formation_energy_with_spin_orbit_eV_per_atom": -0.429, "band_gap_with_spin_orbit_eV": 0.0, "states_at_fermi_level_with_spin_orbit_per_eV_per_atom": 0.44, "dimensions_of_bonding": 3, "is_polar": false, "nearest_neighbours_Å": {"Rh–Sb": 2.56, "Rh–Sn": 2.66}, "neighbours": {"Rh1": "2 Sb at 2.59 Å, 4 Sn (2 at 2.66 and 2 at 2.71 Å) and 2 Rh at 2.85 Å", "Rh2": "3 Sb (1 at 2.56, 1 at 2.58 and 1 at 2.65 Å), 3 Sn (1 at 2.68, 1 at 2.78 and 1 at 2.79 Å) and 1 Rh at 2.85 Å", "Sn": "5 Rh at 2.66 to 2.79 Å", "Sb": "4 Rh at 2.56 to 2.65 Å"}, "shortest_distances_of_other_pairs_Å": {"Sn–Sn": 3.42, "Sn–Sb": 3.45, "Sb–Sb": 3.56}, "lowest_mixture_of_other_formulas": [{"formula": "Rh2SnSb", "space_group": "Pmc2_1", "share_of_atoms": 0.571, "formation_energy_eV_per_atom": -0.556, "structure_is_from": "OQMD"}, {"formula": "RhSb2", "space_group": "P2_1/c", "share_of_atoms": 0.214, "formation_energy_eV_per_atom": -0.505, "structure_is_from": "the Materials Project"}, {"formula": "RhSn2", "space_group": "Fm-3m", "share_of_atoms": 0.214, "formation_energy_eV_per_atom": -0.407, "structure_is_by_analogy": true}], "energy_above_that_mixture_meV_per_atom": 80}, "notes_on_the_results": {"notes": ["No lower state came from starting with parallel spins."]}, "run_times": {"relaxation_and_ground_state": ["The learned potential PET-MAD, first guess at the structure, which DFT may not use (14 atoms): 9 s on 4 vCPUs (AMD EPYC).", "r²SCAN single point, 2 runs (14 atoms): 26 s (120 k-points, light settings) and 29 s (36 k-points, spin-polarised) on 4 vCPUs (Intel Xeon).", "r²SCAN single point, 3 runs (14 atoms): from 12 s (120 k-points, spin-polarised, light settings) to 16 s (300 k-points) on 16 vCPUs (Intel Xeon), summing to 44 s.", "r²SCAN relaxation (14 atoms, 150 k-points, 6 steps): 26 s on 16 vCPUs (Intel Xeon).", "r²SCAN single point with band energies (14 atoms, 168 k-points, bands at 243 k-points): 35 s on 16 vCPUs (Intel Xeon).", "r²SCAN single point with density of states (14 atoms, 72 k-points, 576-point k-mesh for the density of states): 20 s on 16 vCPUs (Intel Xeon).", "r²SCAN+SOC single point with density of states (14 atoms, 72 k-points, 576-point k-mesh for the density of states): 97 s on 16 vCPUs (Intel Xeon).", "Together these used 63 vCPU-minutes."]}}